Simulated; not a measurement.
{"material": "amorphous SiO₂/largely crystalline HfO₂ with an oxide layer of 75% In and 25% Ho", "family": "dipole layers between amorphous silica and largely crystalline hafnia", "design": {"dopant": "Ho", "codopant": "In", "share": 75}, "added_cations_1e14_per_cm2": {"Ho": 1.81, "In": 5.44}, "method": "Learned potentials made this structure. NEP89 quenched the two films, and PET-MAD relaxed them, and then, with every mass set to 25 u, melted the middle of the stack at 5000 K, held it at 3200 K for 4.5 ps, cooled it to 1400 K in 9 ps and then to 100 K, and relaxed it. r²SCAN in our DFT code at 500 eV (PAW, Γ point, dipole correction) then relaxed it for up to 12 steps, towards 0.12 eV/Å. Atoms tagged 0 stayed where the potentials put them, and those tagged 2 moved as one body. The undoped stacks' and crystalline oxides' values were calculated beforehand in our DFT code, with the same PAW files. A threshold shift is the vacuum step of a blank, which is the same stack with a layer of HfO₂, less this stack's. The learned potential is poor for open 4f shells, so it melted Y in place of Ho, and only the DFT relaxation tells the two apart. There Ho is trivalent, with its 4f electrons held in the core, so their levels are left out of the gap.", "check_against_measurements": "This method missed its check: for six elements, differences between mean shifts were 0.32 V off, where 0.25 was allowed and predicting no change gives 0.44. That supports a large change's direction, and not its size. The other quantities are unchecked. No measured shift was compared for Ho. No measured shift was compared for In.", "limits": "There is no silicon channel, gate metal or fixed charge, and the layer was put at the interface by hand. The potentials have no explicit long-range electrostatics. PET-MAD's energies favour large dipoles more than r²SCAN's do, so it probably exaggerates differences between layers. The slab's free faces can set its gap. The melt's height is fixed by an assumed volume for each oxide, which the added thickness mostly repeats.", "note": "This is one small glass. Its step scatters from glass to glass by 0.6 to 1.2 V, depending on the layer, so only the mean of many is a prediction. A state's shares are as our DFT code divides it among the atoms, and another division would give other shares.", "caution": "Some of these results are doubtful; see the notes after them.", "zero_of_the_shifts": "The blank only adds HfO₂ to HfO₂, which should shift nothing, yet its vacuum step lies 0.26 ± 0.05 V from that of the stack with no layer, for an unknown cause. So the zero of these shifts is unsure by about that much, and those from the blank were mostly more negative than the measured ones. This layer's mean shift is negative from the blank and positive from the stack with no layer, so the calculation doesn't show which way it moves a threshold.", "threshold_shift_of_all_cells_V": {"mean": -0.193, "standard_error": 0.067, "cells": 126, "mean_from_the_stack_with_no_layer": 0.059}, "r2SCAN": {"vacuum_step_hafnia_less_silica_eV": -1.48, "slab_gap_eV": 3.439, "highest_filled_state_shares": {"O": 0.95, "Si": 0.0, "Hf": 0.04, "In": 0.0, "Ho": 0.0}, "lowest_empty_state_shares": {"O": 0.56, "Si": 0.04, "Hf": 0.03, "In": 0.36, "Ho": 0.0}, "threshold_shift_V": 0.129, "largest_force_left_eV_per_angstrom": 0.095, "dopants": {"Ho": {"effective_coordination_number": 6.38, "oxygen_bond_angstrom": 2.301, "share_of_its_oxygens_on_Si": 0.09, "share_of_its_oxygens_on_Hf": 1.0}, "In": {"effective_coordination_number": 4.57, "oxygen_bond_angstrom": 2.113, "share_of_its_oxygens_on_Si": 0.45, "share_of_its_oxygens_on_Hf": 0.5}}, "Si_O_Si_bridges": 42, "oxygens_on_one_Si": 12, "O_O_bonds": 0}, "structure_from_the_learned_potentials": {"cell_angstrom": [10.5, 10.5, 29.0], "elements": "O O O O Si O O Si O Si O Si O O O O O Si Si O O Si Si Si O Si O O O Si O O O Si Si O O O Si O Si O O Si O Si O O Si O O O O O Si O O O O O O Si O Si Si O O O Si O O Si O O Hf O O O O O Hf O Hf Hf O O O Hf Hf O Hf Hf O O Hf Hf O O O O O O O O O Hf O O Hf Hf O O O O O O O Hf O O O Hf Hf Hf O Hf Hf O O O Hf O O O Hf O O O Hf O Hf O Hf O O In In In O In O Ho O In O O O O In O Ho O O O", "tags": "11101010110011101010101001111111010100000111000000000001100111001111000111221212221211212222211111112212122121221211212111211122221221122111212211111111111111111111", "positions_angstrom": [[0.494, 8.926, 12.828], [7.363, 7.838, 9.791], [9.655, 1.869, 12.148], [5.884, 2.443, 5.53], [9.85, 2.471, 10.68], [0.564, 1.267, 5.445], [9.173, 0.078, 14.031], [8.22, 1.629, 8.33], [9.185, 6.137, 9.242], [3.179, 5.925, 10.241], [4.979, 0.571, 7.296], [3.121, 4.092, 7.713], [3.547, 8.353, 16.192], [8.859, 8.583, 11.589], [0.117, 6.615, 11.491], [8.508, 2.124, 5.291], [6.406, 7.66, 12.4], [9.2, 8.319, 5.908], [1.686, 8.224, 9.027], [8.0, 7.351, 5.302], [5.468, 0.677, 9.952], [5.835, 0.018, 8.549], [7.581, 7.57, 11.369], [1.862, 1.843, 8.808], [3.276, 1.653, 5.662], [4.394, 8.024, 8.962], [8.518, 2.082, 9.837], [3.401, 4.736, 9.182], [0.574, 8.846, 10.067], [10.416, 8.243, 11.43], [9.986, 4.102, 10.806], [1.901, 6.712, 9.603], [7.012, 6.582, 7.578], [9.507, 5.624, 10.749], [3.934, 6.487, 6.2], [3.105, 8.975, 9.237], [9.583, 1.3, 7.527], [5.411, 6.386, 5.506], [4.66, 1.943, 6.48], [0.157, 7.94, 5.258], [6.974, 6.236, 5.977], [3.135, 7.79, 13.686], [3.157, 1.843, 9.74], [9.798, 1.587, 13.754], [1.915, 0.639, 7.716], [9.534, 1.0, 5.924], [1.792, 3.168, 7.845], [2.84, 7.321, 5.341], [8.152, 7.243, 8.539], [7.395, 0.229, 8.142], [2.162, 9.77, 5.455], [4.149, 7.168, 7.642], [7.429, 4.682, 5.659], [3.195, 5.057, 6.425], [1.643, 8.293, 5.838], [4.765, 2.259, 11.834], [4.459, 6.953, 10.186], [9.048, 9.944, 5.656], [7.467, 2.858, 7.572], [9.134, 2.78, 14.636], [3.034, 5.38, 11.777], [9.788, 9.08, 14.19], [4.41, 3.12, 7.569], [1.981, 0.748, 6.07], [4.177, 1.183, 10.819], [0.613, 1.874, 9.859], [5.623, 8.946, 8.608], [3.438, 10.451, 11.531], [7.337, 3.072, 5.964], [9.196, 7.953, 7.51], [1.437, 8.235, 7.435], [4.117, 7.416, 14.989], [0.878, 1.389, 14.033], [9.123, 0.85, 18.267], [2.23, 0.529, 23.314], [0.477, 6.928, 23.738], [9.163, 3.417, 17.844], [2.233, 9.776, 21.73], [3.995, 2.764, 16.275], [5.731, 9.783, 21.726], [9.229, 0.531, 23.312], [5.73, 7.256, 21.927], [9.333, 9.796, 19.528], [5.73, 0.533, 23.31], [9.272, 8.415, 18.09], [3.7, 0.434, 19.098], [5.73, 2.006, 21.92], [0.413, 2.168, 18.222], [7.481, 8.37, 22.21], [7.481, 4.488, 23.683], [5.73, 5.783, 23.315], [0.482, 3.116, 22.212], [3.981, 4.487, 23.686], [0.31, 3.337, 19.973], [9.6, 4.406, 15.813], [2.017, 9.683, 16.233], [7.498, 9.173, 20.094], [3.982, 5.731, 19.801], [7.741, 5.405, 15.735], [2.672, 3.662, 13.904], [0.48, 4.486, 23.683], [9.231, 7.251, 21.917], [0.45, 8.537, 20.111], [7.483, 6.93, 23.737], [5.831, 8.442, 18.109], [7.481, 3.12, 22.209], [2.23, 7.249, 21.924], [5.488, 5.833, 17.619], [3.979, 8.368, 22.214], [9.182, 4.724, 19.525], [7.48, 9.738, 23.685], [0.479, 9.735, 23.68], [7.52, 3.388, 20.083], [2.23, 1.999, 21.922], [3.016, 0.279, 14.857], [3.914, 8.588, 20.08], [3.978, 6.929, 23.742], [5.767, 4.77, 19.518], [9.231, 2.002, 21.922], [2.319, 3.072, 18.483], [5.916, 3.434, 17.885], [2.199, 4.732, 19.604], [3.98, 3.119, 22.212], [2.203, 2.291, 15.288], [2.043, 6.015, 18.031], [2.158, 9.879, 19.698], [2.23, 5.779, 23.315], [5.73, 4.534, 21.728], [3.98, 1.679, 23.738], [3.982, 9.737, 23.687], [4.206, 2.201, 18.264], [7.479, 1.68, 23.735], [9.228, 9.779, 21.727], [0.637, 0.613, 19.639], [5.623, 9.741, 19.52], [9.231, 4.528, 21.726], [0.48, 1.677, 23.741], [0.375, 5.865, 19.958], [0.408, 7.169, 18.441], [7.504, 5.906, 19.386], [9.23, 5.782, 23.309], [0.201, 5.476, 14.624], [0.481, 8.365, 22.209], [2.232, 4.528, 21.731], [8.752, 7.904, 14.364], [2.007, 5.694, 13.786], [5.27, 4.53, 15.966], [7.135, 6.497, 13.988], [5.83, 4.669, 13.948], [4.376, 3.958, 12.721], [4.3, 3.222, 20.025], [7.468, 7.03, 17.397], [1.696, 0.93, 17.08], [7.548, 2.157, 18.336], [8.142, 5.989, 11.592], [0.751, 3.205, 16.35], [9.618, 5.837, 17.633], [0.436, 9.021, 15.351], [2.551, 9.764, 13.117], [3.6, 5.876, 15.256], [3.915, 7.27, 18.178], [5.706, 7.47, 15.152], [1.873, 8.709, 18.054], [5.973, 0.899, 18.456]]}, "structure_after_r2SCAN": {"cell_angstrom": [10.5, 10.5, 29.0], "elements": "O O O O Si O O Si O Si O Si O O O O O Si Si O O Si Si Si O Si O O O Si O O O Si Si O O O Si O Si O O Si O Si O O Si O O O O O Si O O O O O O Si O Si Si O O O Si O O Si O O Hf O O O O O Hf O Hf Hf O O O Hf Hf O Hf Hf O O Hf Hf O O O O O O O O O Hf O O Hf Hf O O O O O O O Hf O O O Hf Hf Hf O Hf Hf O O O Hf O O O Hf O O O Hf O Hf O Hf O O In In In O In O Ho O In O O O O In O Ho O O O", "tags": "11101010110011101010101001111111010100000111000000000001100111001111000111221212221211212222211111112212122121221211212111211122221221122111212211111111111111111111", "positions_angstrom": [[0.588, 8.997, 12.786], [7.406, 7.897, 9.784], [9.699, 1.912, 12.145], [5.884, 2.443, 5.53], [9.859, 2.513, 10.674], [0.564, 1.267, 5.445], [9.37, 0.18, 14.092], [8.22, 1.629, 8.33], [9.164, 6.131, 9.243], [3.226, 5.955, 10.219], [4.979, 0.571, 7.296], [3.121, 4.092, 7.713], [3.816, 8.541, 16.143], [8.921, 8.695, 11.563], [0.14, 6.688, 11.454], [8.508, 2.124, 5.291], [6.494, 7.817, 12.418], [9.2, 8.319, 5.908], [1.724, 8.259, 9.016], [8.0, 7.351, 5.302], [5.504, 0.704, 9.941], [5.835, 0.018, 8.549], [7.637, 7.694, 11.363], [1.862, 1.843, 8.808], [3.276, 1.653, 5.662], [4.419, 8.038, 8.944], [8.532, 2.107, 9.832], [3.403, 4.751, 9.173], [0.617, 8.905, 10.036], [10.468, 8.316, 11.404], [9.974, 4.147, 10.821], [1.945, 6.756, 9.609], [7.012, 6.582, 7.578], [9.525, 5.679, 10.759], [3.934, 6.487, 6.2], [3.144, 9.006, 9.219], [9.583, 1.3, 7.527], [5.411, 6.386, 5.506], [4.66, 1.943, 6.48], [0.157, 7.94, 5.258], [6.974, 6.236, 5.977], [3.338, 7.905, 13.662], [3.171, 1.854, 9.715], [9.956, 1.688, 13.742], [1.915, 0.639, 7.716], [9.534, 1.0, 5.924], [1.792, 3.168, 7.845], [2.84, 7.321, 5.341], [8.152, 7.243, 8.539], [7.395, 0.229, 8.142], [2.162, 9.77, 5.455], [4.149, 7.168, 7.642], [7.429, 4.682, 5.659], [3.195, 5.057, 6.425], [1.643, 8.293, 5.838], [4.816, 2.363, 11.757], [4.518, 6.965, 10.156], [9.048, 9.944, 5.656], [7.467, 2.858, 7.572], [9.32, 2.89, 14.63], [3.119, 5.448, 11.763], [9.973, 9.176, 14.194], [4.41, 3.12, 7.569], [1.981, 0.748, 6.07], [4.223, 1.248, 10.79], [0.624, 1.909, 9.863], [5.65, 8.946, 8.581], [3.52, 10.512, 11.521], [7.337, 3.072, 5.964], [9.196, 7.953, 7.51], [1.437, 8.235, 7.435], [4.345, 7.563, 14.956], [1.059, 1.538, 13.943], [9.353, 1.002, 18.201], [2.473, 0.705, 23.234], [0.721, 7.103, 23.658], [9.4, 3.569, 17.784], [2.477, 9.952, 21.65], [4.206, 2.885, 16.21], [5.974, 9.959, 21.646], [9.472, 0.706, 23.232], [5.974, 7.432, 21.847], [9.568, 9.944, 19.444], [5.973, 0.709, 23.231], [9.496, 8.56, 18.017], [3.925, 0.543, 18.925], [5.973, 2.182, 21.841], [0.648, 2.322, 18.165], [7.724, 8.546, 22.13], [7.724, 4.663, 23.603], [5.973, 5.958, 23.235], [0.725, 3.291, 22.132], [4.225, 4.662, 23.607], [0.55, 3.505, 19.898], [9.805, 4.542, 15.772], [2.255, 9.824, 16.18], [7.74, 9.322, 20.018], [4.223, 5.897, 19.726], [7.927, 5.504, 15.685], [2.884, 3.81, 13.897], [0.723, 4.661, 23.603], [9.474, 7.427, 21.837], [0.691, 8.697, 20.028], [7.726, 7.106, 23.657], [6.082, 8.586, 18.04], [7.724, 3.295, 22.129], [2.473, 7.424, 21.844], [5.727, 5.988, 17.565], [4.222, 8.544, 22.134], [9.416, 4.89, 19.456], [7.724, 9.913, 23.605], [0.722, 9.911, 23.601], [7.76, 3.544, 19.997], [2.474, 2.174, 21.842], [3.205, 0.415, 14.782], [4.153, 8.741, 19.997], [4.221, 7.104, 23.662], [6.002, 4.931, 19.44], [9.475, 2.177, 21.842], [2.554, 3.225, 18.422], [6.133, 3.581, 17.799], [2.44, 4.896, 19.526], [4.223, 3.295, 22.132], [2.404, 2.41, 15.229], [2.287, 6.171, 17.958], [2.399, 10.02, 19.622], [2.473, 5.955, 23.236], [5.973, 4.71, 21.648], [4.223, 1.854, 23.658], [4.225, 9.912, 23.607], [4.429, 2.342, 18.193], [7.722, 1.856, 23.656], [9.471, 9.955, 21.647], [0.888, 0.766, 19.554], [5.862, 9.882, 19.442], [9.474, 4.704, 21.646], [0.723, 1.852, 23.661], [0.607, 6.036, 19.881], [0.642, 7.316, 18.354], [7.743, 6.064, 19.294], [9.473, 5.957, 23.229], [0.396, 5.619, 14.586], [0.724, 8.54, 22.129], [2.476, 4.703, 21.651], [8.925, 8.013, 14.394], [2.228, 5.83, 13.804], [5.48, 4.674, 15.909], [7.322, 6.598, 13.936], [5.993, 4.805, 13.873], [4.545, 4.072, 12.659], [4.534, 3.379, 19.946], [7.692, 7.18, 17.314], [1.899, 1.078, 16.996], [7.781, 2.315, 18.232], [8.187, 6.104, 11.631], [0.972, 3.355, 16.289], [9.848, 5.984, 17.543], [0.688, 9.116, 15.291], [2.626, 9.851, 13.108], [3.806, 6.039, 15.286], [4.163, 7.419, 18.106], [5.934, 7.569, 15.14], [2.117, 8.843, 17.984], [6.218, 1.072, 18.453]]}, "notes_on_the_results": {"known_limit": "Where our DFT code holds a lanthanide's 4f shell in the core, it uses pslibrary's PAW files with an added f projector. That projector was set by agreement with VASP, so a repeat in VASP isn't wholly independent. "}, "run_times": ["melt and quench of 2 cells with the learned potential PET-MAD, 64 runs (164 atoms): 1,989 to 6,169 s each on 4 vCPUs (AMD EPYC, Intel Xeon).", "r²SCAN relaxation in our DFT code, 128 runs (164 atoms): 141 to 1,187 s each on 16 vCPUs (AMD EPYC, Intel Xeon).", "HSE06 single point in our DFT code, 4 runs (164 atoms): 423 to 1,317 s each on 16 vCPUs (AMD EPYC, Intel Xeon)."]}